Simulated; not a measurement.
{"formula": "Sr2SeS", "space_group": "R3m", "property": "band gap", "method": {"name": "HSE06, without phonons or spin–orbit coupling, but for the values that name the coupling", "program": "dft", "known_error": "In our tests on 150 semiconductors to which it gave 1 to 4 eV, HSE06 missed the measured gap by 0.3 eV on average, and was up to about 1 eV too narrow in ionic ones."}, "notes": ["The change that spin–orbit coupling makes to the gap is from HSE06 made self-consistent with it.", "In our tests on 16 gaps under 4 eV, HSE06 with the coupling was 0.2 eV narrower than measured on average, and it can be 1 eV narrower in an ionic crystal.", "Coordinates of k are in the reciprocal axes of the conventional cell."], "caution": "The crystal's structure or ground state is in some doubt; see the notes after the results.", "structure": {"cell": {"a": 4.248, "c": 22.243}, "sites": [["Sr", "3a", 0, 0, 0], ["Sr", "3a", 0, 0, 0.1742], ["Se", "3a", 0, 0, 0.4191], ["S", "3a", 0, 0, 0.5884]], "relaxed_in": "r²SCAN+rVV10", "starting_structure": "a calculated one from the Alexandria database"}, "values": {"band_gap_eV": 3.28, "gap_type": "indirect", "valence_top_at": "zone-boundary point k = (0, 0, 1.5)", "conduction_bottom_at": "zone-boundary point k = (0, 0.5, 1)", "least_direct_gap_eV": 3.73, "least_direct_gap_at": "zone-boundary point k = (0, 0.5, 1)", "band_gap_with_spin_orbit_eV": 3.16, "least_direct_gap_with_spin_orbit_eV": 3.68}, "ground_state": {"method": "r²SCAN+rVV10", "program": "dft", "energy_above_hull_meV_per_atom": 101, "band_gap_eV": 2.73, "magnetic_order": "none"}, "notes_on_the_results": {"notes": ["The remaining notes are on the crystal's structure and ground state.", "Another structure of this formula, one from the Materials Project in space group R-3m, lies 95 meV per atom below the crystal."]}, "run_times": {"this_property": ["HSE06 single point with band energies (4 atoms, 81 k-points, bands at 3 k-points): 13 s on 16 vCPUs (Intel Xeon).", "r²SCAN+SOC single point with band energies (4 atoms, 50 k-points, with a search for the band edges over many further k-points): 7 s on 16 vCPUs (Intel Xeon).", "HSE06+SOC single point with band energies (4 atoms, 81 k-points, bands at 2 k-points): 2.5 min on 16 vCPUs (Intel Xeon).", "r²SCAN single point, 2 runs (4 atoms): 7 s (81 k-points) and 14 s (392 k-points) on 4 vCPUs (Intel Xeon).", "r²SCAN single point with band energies, 2 runs (4 atoms, 81 k-points): 10 s (bands at 15 k-points) and 12 s (bands at 68 k-points) on 4 vCPUs (Intel Xeon).", "Together these used 48 vCPU-minutes."]}}